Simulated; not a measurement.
{"material": "amorphous Hf₅₁La₃₇Zr₁₂ oxynitride with 46% N", "nominal_atomic_percent": {"Hf": 20.6, "La": 14.95, "N": 27.42, "O": 32.19, "Zr": 4.85}, "how_its_cells_were_made": "The learned potential PET-MAD-S 1.6 cooled 6 melts of about 100 atoms (starting temperature 4300 to 4500 K) at 94 to 99 K/ps, with its pressure corrected to DFT's, to 45% of their starting temperature, and then to 300 K in a few ps. VASP, in r²SCAN+rVV10 without spin, then relaxed each glass's atoms and volume at 0 K. Springs kept the hot anions from pairing. So fast a quench leaves more disorder than a real glass has, and the composition may really crystallise or unmix.", "cell": "Number 6 of 6. One cell's values scatter about the glass's.", "atoms_in_the_cell": {"Hf": 20, "La": 15, "N": 27, "O": 32, "Zr": 5}, "structure": {"method": "A learned potential's quench, last relaxed in r²SCAN+rVV10 by our DFT code.", "cubic_cell_side_angstrom": 11.412, "positions_angstrom": {"Hf": [[0.07, 6.23, 2.59], [9.28, 2.86, 1.91], [3.45, 10.31, 0.58], [0.23, 8.65, 0.51], [3.13, 2.41, 9.88], [9.9, 10.25, 8.68], [6.33, 8.66, 0.54], [3.04, 3.6, 1.54], [1.37, 11.01, 9.7], [5.22, 5.84, 9.56], [3.7, 0.17, 7.33], [1.62, 7.98, 9.02], [5.96, 5.31, 2.09], [7.9, 7.52, 8.55], [2.6, 5.05, 7.78], [5.04, 8.28, 3.62], [9.55, 1.84, 9.46], [8.45, 4.37, 8.4], [1.34, 1.09, 1.36], [8.88, 8.25, 2.46]], "La": [[7.04, 6.2, 5.54], [4.23, 8.13, 7.0], [10.29, 11.18, 4.05], [6.45, 11.16, 9.41], [3.18, 5.54, 4.4], [8.85, 2.1, 6.04], [3.76, 0.88, 4.03], [2.96, 6.95, 0.5], [5.58, 3.11, 7.42], [8.46, 5.82, 0.07], [6.57, 2.61, 11.25], [7.48, 10.0, 6.18], [0.21, 4.58, 10.93], [10.87, 7.36, 6.0], [0.55, 3.28, 4.29]], "N": [[11.07, 0.63, 8.64], [7.81, 2.09, 8.5], [1.8, 3.75, 6.31], [4.15, 4.13, 8.98], [10.7, 1.16, 1.59], [7.9, 9.81, 1.25], [2.2, 1.21, 8.36], [2.15, 2.3, 2.81], [10.89, 10.16, 10.68], [7.22, 7.16, 1.87], [2.32, 10.88, 2.35], [1.24, 7.92, 2.2], [2.29, 9.87, 8.14], [8.01, 9.57, 8.57], [6.21, 6.61, 7.88], [9.23, 6.09, 9.19], [2.53, 0.51, 11.09], [5.37, 10.38, 11.29], [5.38, 6.31, 3.78], [3.42, 6.91, 9.24], [2.1, 9.17, 10.92], [7.47, 4.02, 1.55], [2.6, 11.07, 5.61], [3.3, 8.07, 4.54], [7.8, 4.18, 6.5], [1.79, 5.21, 1.65], [0.28, 9.49, 5.0]], "O": [[1.49, 3.79, 9.1], [10.15, 7.25, 1.07], [7.77, 0.59, 4.59], [9.68, 2.65, 3.86], [10.25, 3.31, 8.07], [4.47, 8.47, 1.57], [11.24, 8.93, 7.96], [5.26, 10.27, 7.5], [4.34, 2.71, 0.18], [10.48, 9.73, 2.04], [4.72, 1.46, 6.1], [4.99, 5.65, 0.34], [4.77, 1.4, 8.96], [0.69, 6.99, 10.62], [7.92, 1.2, 1.6], [4.06, 5.56, 6.46], [8.66, 0.27, 10.34], [0.65, 5.71, 4.41], [10.46, 4.54, 1.78], [9.5, 3.21, 10.98], [9.71, 10.83, 6.59], [0.06, 1.38, 5.81], [6.82, 7.44, 10.42], [1.41, 6.71, 7.41], [8.38, 9.66, 3.88], [5.39, 10.52, 3.31], [6.92, 4.46, 9.83], [9.85, 7.04, 3.78], [8.58, 7.68, 6.55], [6.01, 8.44, 5.38], [4.51, 3.99, 2.84], [1.67, 2.86, 0.1]], "Zr": [[9.57, 11.05, 0.64], [1.86, 9.26, 3.67], [0.77, 2.45, 7.57], [7.19, 11.1, 2.82], [0.82, 10.69, 6.61]]}}, "density": {"method": "The volume that VASP's r²SCAN+rVV10 gave after the learned potential's quench.", "known_error": "It was 4% from the measured density (root mean square) in 45 oxide glasses and dense films.", "g_per_cm3": 7.82}, "thermal_conductivity": {"method": "Calculated by the harmonic theory of Allen and Feldman, in r²SCAN+rVV10 without spin, by our plane-wave PAW DFT code. That relaxed the cell's atoms again at its volume, to 0.003 eV/Å, and found its force constants by perturbation theory, at 500 eV and Γ. They were interpolated to 4×4×4 wavevectors, with the long-ranged forces of the Born charges. A mode's diffusivity sums its couplings to the others by the heat flux, and we gave that sum's delta function a Gaussian's standard deviation of 0.96 meV, which is four spacings of the lower half of the modes. The modes have Bose–Einstein statistics, and the structure is frozen at every temperature. Anharmonicity, the long free paths of sound waves, any electrons' heat and a film's interfaces are left out.", "known_error": "It usually reads low, and it failed its check on films. For about 55 bulk oxide glasses at room temperature, it gave a median 0.8 of the measured value, and 0.65 to 1.1 for eight in ten. About a quarter of those were measured as diffusivities, which we multiplied by our own heat capacities. For 19 oxide and nitride films the median was 0.8 too, but that range was 0.5 to 1.6, and it predicted the changes between one laboratory's films no better than assuming none. In–Zn and In–Ga–Zn oxides read 0.45 to 0.75, and no oxide of Hf or Zr could be checked. Other temperatures are nearly unchecked, and the cold values can be much lower still, as Si₃N₄'s was at 100 K.", "at_300_k_w_per_m_k": 0.736, "along_x_y_and_z_at_300_k_w_per_m_k": [0.743, 0.743, 0.723], "by_temperature_w_per_m_k": {"100 K": 0.401, "150 K": 0.529, "200 K": 0.622, "250 K": 0.689, "300 K": 0.736, "400 K": 0.795, "500 K": 0.827, "600 K": 0.846}}, "dielectric_response": {"method": "Perturbation theory in r²SCAN+rVV10 by our DFT code, on a shifted 2×2×2 mesh, with the ions' part from the harmonic modes at Γ. One soft mode can dominate that part in a cell.", "known_error": "These weren't themselves checked against measurements. In 356 oxide cells both constants were a median 2% above those of a method in VASP, whose static constant erred by about 25% against measured oxides. That one was 1.6 to 1.8 times too high for five of nine films with much La or Zr, and only 0.4 to 0.6 of the four highest measured constants, those of Nb₂O₅, SrTa₂O₆, LaLuO₃ and a bismuth borate.", "electronic_dielectric_constant": 5.67, "static_dielectric_constant": 26.7, "mean_born_charges_e": {"Hf": 4.57, "La": 4.21, "N": -3.34, "O": -2.73, "Zr": 4.66}}, "run_times": ["r²SCAN+rVV10 relaxation, perturbation theory with a field and Allen–Feldman sums in our DFT code (99 atoms): 1,020 s on 16 vCPUs (AMD EPYC)."]}